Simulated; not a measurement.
{"step": "Al(C2H5)I* → Al(C2H5)* + I*", "face": "Al₃Sc(111)", "about": "Part of a network of reactions for the thermal atomic layer deposition of Al3Sc on itself. The slab was cut from the crystal at rev-vdW-DF2's lattice (a = 4.094 Å), and is 7.3 Å thick, with its lowest 50% of atoms held and Al and Sc outermost. In rev-vdW-DF2 it had the lowest surface energy of 9 endings of 5 low-index faces that aren't polar, each in its smallest cell, at chemical potentials midway between those of the film's equilibria with its two neighbouring solids. In rev-vdW-DF2's tests of this slab with Cl, CO and an adatom, a finer k-mesh than the energies' moved an energy of adsorption by up to 0.03 eV (2.3%), a wider cell (where the site was the same) by 0.04 eV (2.8%), and more held layers by 0.11 eV (7.6%), where the percentages are of those energies' mean size.", "method": "Plane-wave PAW DFT in our DFT code. rev-vdW-DF2 made the structures and vibrations, from starts that learned potentials proposed, and r²SCAN+rVV10, optB88-vdW and RPBE are single points on those structures. optB88-vdW is close kin to rev-vdW-DF2, so their agreement shows little, and RPBE has no dispersion, so it binds large fragments too weakly. A star marks what is adsorbed. Each fragment is alone in its cell on a clean face, where a film that grows is crowded and rough. Energies are electronic, with no zero-point energy unless they say so. The slab is Al48Sc16, with its lowest 32 atoms held, in a cell of 1.16 nm² by 25 Å, with a dipole correction. Its k-mesh is 2×2 shifted for structures and 3×3 shifted for energies, which are extrapolated from a Gaussian smearing of 0.2 eV. Each energy had a search for lower electronic states. rev-vdW-DF2's also tested for a magnet, and the other methods have spin only where it found one. Wavenumbers are with the slab held still, so by the reduced mass the stretch of a bond to one of its atoms is too low, by up to about half where that atom is much the lighter. Reactants and products are each at their lowest found, and apart, from runs that aren't among those timed here. Atoms count as bonded within 1.22 times the sum of their covalent radii plus 0.1 Å, and hollows of different stacking aren't told apart.", "search": "The learned potential PET-MAD began 18 scans and 40 guesses with the bonds half made, and refined the lowest, which it also tried at 24 other places. Another learned potential climbed from 32 copies of the lowest tops. DFT tried 4 of the lowest paths, and a lower one may exist. Moves between sites and conformers are taken to be faster than the step. One calculator jumped between all these structures, which is the likely cause of any warning on its trajectory's energy.", "known_errors": ["Against 15 barriers of small molecules on Ru, Rh, Ir and NiAl, derived from measurements (three are those of functionals that match molecular beams, one of them RPBE), the mean absolute error was 0.41 eV (46% of the mean size) in rev-vdW-DF2, 0.50 (55%) in r²SCAN+rVV10, 0.35 (39%) in optB88-vdW and 0.16 (18%) in RPBE. On average rev-vdW-DF2 put the 7 from the gas 0.56 eV (77%) too low, the 5 splittings on the surface 0.29 eV (31%) too low and the 3 recombinations 0.28 eV (22%) too high. In rev-vdW-DF2, 29 differences between them of over 0.2 eV (0.87 on average) were 58% off, and 86% had the right sign. So rev-vdW-DF2 missed our pass mark (0.2 eV and 25%, with differences under 50% off and 85% right in sign). RPBE met it. Trends between faces are barely tested. No measured case had a halogen, a precursor or a large ligand, or was on Mo or a silicide.", "In all 26 whole reactions that were checked against tabulated enthalpies (of metal halides, carbonyls and RuO₄), all four methods put the way from the gaseous precursor to the film too far uphill, by a mean 1.6 to 1.9 eV a molecule (47% to 57% of the mean size). Their spread doesn't show this error, and how it's shared among the steps is unknown.", "A random 162 steps were searched again on PET-MAD alone, about three times as hard and from another seed. In rev-vdW-DF2 its top was over 0.1 eV lower (about 14% of a typical barrier) in 24, and that much higher in 11. Only 10 of the lower ones were converged saddles that lead to the products, and those were at most 0.5 eV lower.", "As a test of the program alone, VASP made r²SCAN+rVV10 single points on the same structures for 1099 steps of smaller fragments without spin. Its barriers differed from our DFT code's by a mean 0.004 eV (0.6% of their mean size), and by at most 0.03."], "outcome": "The top is a saddle that was converged on DFT's forces, with a negative curvature along its mode. DFT relaxations from its two sides gave the structures before and after it. Those could stop at 0.05 eV/Å, so either may be a shelf and no true minimum.", "top_above_the_reactants_eV": {"rev-vdW-DF2": 0.03, "r²SCAN+rVV10": 0.02, "optB88-vdW": 0.04, "RPBE": 0.04, "range": "0.02 eV, of values near zero (0.02 eV without RPBE)"}, "reaction_energy_eV": {"rev-vdW-DF2": -0.12, "r²SCAN+rVV10": -0.19, "optB88-vdW": -0.1, "RPBE": -0.13, "range": "0.09 eV, 67% of their mean size (0.09 eV without RPBE)", "signs": "agree"}, "rates": {"about": "By transition-state theory, at kT/h over the highest in free energy of the top and the two sides, with no tunnelling, diffusion or count of equivalent paths. Where two fragments meet, a constant is per site, and is to be multiplied by both coverages. The adsorbate's atoms vibrate harmonically on a rigid slab, with imaginary modes and those under 50 cm⁻¹ raised to that, which understates the entropy of what is loosely bound.", "°C": [200, 300, 400], "forward": {"rev-vdW-DF2_zero_point_change_to_the_top_eV": -0.01, "rev-vdW-DF2_prefactor_over_the_top_at_300_°C_per_s": "3.1e+12", "log10_rate_constant_per_s": {"rev-vdW-DF2": [12.2, 12.3, 12.3], "r²SCAN+rVV10": [12.4, 12.4, 12.4], "optB88-vdW": [12.1, 12.2, 12.2], "RPBE": [12.2, 12.2, 12.3], "range": [0.3, 0.2, 0.2], "range_without_RPBE": [0.3, 0.2, 0.2]}}, "backward": {"rev-vdW-DF2_zero_point_change_to_the_top_eV": -0.01, "rev-vdW-DF2_prefactor_over_the_top_at_300_°C_per_s": "2.3e+12", "log10_rate_constant_per_s": {"rev-vdW-DF2": [10.9, 11.2, 11.4], "r²SCAN+rVV10": [10.3, 10.7, 10.9], "optB88-vdW": [10.9, 11.2, 11.4], "RPBE": [10.7, 11.0, 11.2], "range": [0.6, 0.5, 0.5], "range_without_RPBE": [0.6, 0.5, 0.5]}}}, "in_rev-vdW-DF2": {"apart": {"Al(C2H5)I*": "Al to 2 Al and 1 Sc; I to 1 Sc", "Al(C2H5)*": "Al to 3 Al", "I*": "I to 2 Al and 1 Sc"}, "along_the_path": {"before": {"eV_against_the_top_on_the_structures_mesh": -0.06, "parting_Al1–I9_Å": 2.73, "bonded": "Al to 2 Al and 1 Sc; I to 1 Sc"}, "top": {"eV_against_the_top_on_the_structures_mesh": 0.0, "parting_Al1–I9_Å": 3.11, "bonded": "Al to 3 Al and 1 Sc; I to 1 Sc"}, "after": {"eV_against_the_top_on_the_structures_mesh": -0.15, "parting_Al1–I9_Å": 4.37, "bonded": "Al to 3 Al; I to 2 Al and 1 Sc"}}, "at_the_top": {"bonds_to_the_slab_Å": {"Al1–Al(s)": [2.59, 2.62, 3.03], "Al1–Sc(s)": [3.23], "I9–Sc(s)": [2.89]}, "own_bonds_Å": {"Al1–C2": 1.98, "C2–H3": 1.1, "C2–H4": 1.1, "C2–C5": 1.53, "C5–H6": 1.1, "C5–H7": 1.1, "C5–H8": 1.1, "Al1–I9": 3.11}, "bader_charge_e": -0.48, "bader_charges_e": {"Al1": 0.81, "C2": -0.66, "H3": -0.0, "H4": -0.0, "C5": 0.03, "H6": -0.02, "H7": -0.01, "H8": -0.03, "I9": -0.61}, "work_function_eV": {"clean": 4.43, "with_it": 4.42}, "d_band_centre_of_the_bonded_atoms_when_clean_eV": 1.95, "largest_move_of_a_slab_atom_Å": 0.27, "wavenumbers_cm-1": "51i 14 29 37 75 82 103 154 185 227 264 582 587 893 928 981 1147 1206 1359 1391 1436 1447 2918 2925 2961 2974 2983", "structure_Å": "Al1 0.00 0.00 1.88; C2 0.24 -0.69 3.72; H3 0.79 0.09 4.28; H4 -0.76 -0.75 4.19; C5 0.96 -2.04 3.80; H6 0.42 -2.82 3.24; H7 1.07 -2.38 4.84; H8 1.97 -1.99 3.36; I9 -0.99 2.84 2.66; Sc(s) 0.08 2.62 -0.02; Al(s) 0.11 -2.35 -0.03; Al(s) -1.48 0.15 -0.24; Al(s) 1.67 0.20 -0.12"}}, "run_times": ["a search for a fragment's poses with the learned potential PET-MAD (73 atoms): 548 s on 16 vCPUs (AMD EPYC).", "a search for a step's saddles with the learned potential PET-MAD (73 atoms): 650 s on 16 vCPUs (Intel Xeon).", "rev-vdW-DF2 search for a saddle and its ends in our DFT code, with the learned potential PET-MAD choosing the steps, 2 runs (73 atoms): 440 to 1,400 s each on 16 vCPUs (Intel Xeon).", "rev-vdW-DF2 relaxation of a slab in our DFT code (64 atoms): 17 s on 16 vCPUs (AMD EPYC).", "rev-vdW-DF2 single point on a slab in our DFT code, with a search for lower electronic states, 3 runs (64 to 73 atoms): 14 to 144 s each on 16 vCPUs (AMD EPYC).", "r²SCAN+rVV10 single point on a slab in our DFT code, with a search for lower electronic states, 2 runs (64 to 73 atoms): 59 to 67 s each on 16 vCPUs (AMD EPYC).", "optB88-vdW single point on a slab in our DFT code, with a search for lower electronic states, 2 runs (64 to 73 atoms): 23 to 46 s each on 16 vCPUs (AMD EPYC, Intel Xeon).", "RPBE single point on a slab in our DFT code, with a search for lower electronic states, 2 runs (64 to 73 atoms): 12 to 25 s each on 16 vCPUs (AMD EPYC).", "searches for saddles and their ends with a learned potential, and not DFT (73 atoms): 19 s on one shared H100.", "rev-vdW-DF2 force constants of an adsorbate by finite differences in our DFT code, 2 runs (73 atoms): 262 to 370 s each on 16 vCPUs (AMD EPYC, Intel Xeon)."]}